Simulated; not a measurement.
{"what": "The passage of one Al atom through monolayer 1T-PtS₂ with one S vacancy in the upper face.", "series": ["Metals through monolayer 1T-PtS₂ with one S vacancy in the upper face (the metal changes)", "Al through openings in monolayer 1T-PtS₂ (the opening changes)", "Al through sheets with one chalcogen vacancy in the upper face (the sheet changes)"], "method": "Plane-wave PAW DFT in our DFT code, with a smooth cutoff about 570 eV, Gaussian smearing of 0.01 eV, a dipole correction and a search for lower electronic states at each minimum and top. Structures, and every value that names no other method, are from r²SCAN+rVV10 on Γ alone, at its own lattice constant. The values of HSE06+rVV10, rev-vdW-DF2, RPBE are single points at those structures, and not their own minima or saddles. HSE06's rVV10 has our DFT code's own fitted damping. RPBE has no dispersion. Each value under energies includes the change that r²SCAN+rVV10 gave on a Γ-centred 3×3 k-mesh. The periodic cell is neutral, with one guest, and the sheet free-standing, with no substrate, metal film or field. Energies are static, with no zero-point or thermal terms, and with collinear spin and no spin–orbit coupling.", "search": "The learned potential PET-MAD-S 1.6 proposed the structures: it dropped the atom on up to ten spots of each face (or of one, where they're alike) and put it at 16 random places in the sheet, all within 2.6 Å of the defect's middle, and relaxed 14 ways through, of which 1 had its minima relaxed in DFT. The minima and tops given here were then relaxed in r²SCAN+rVV10, with every atom free and the cell fixed, the tops by a climbing elastic band. The atom was also dropped into the widest channel in r²SCAN+rVV10 itself. The path is the lowest over all those hops, which may be joined through copies by symmetry. Hops that looked far lower than the highest weren't climbed. No path was tried on which the atom stays behind in place of one of the sheet's, so a lower route may exist.", "lab_check": "The barriers are unchecked, as we found no measured one for a metal's passage through a known opening. Against related measurements, mostly on supported sheets or bulk crystals, r²SCAN+rVV10 missed two of our marks. Taking a top under the free atom's energy plus 0.3 eV as passable, it gave 4 of 5 reported outcomes (3 of them inferred with DFT's help), but not the only one that was blocked, Au at bilayer silica. For K on graphene it gave a binding 46% (0.46 eV) stronger, and a height just over 7% lower, than those on graphite, against marks of 25% and 7%. It met our marks on 6 bond lengths in graphene's holes (1.2% off on average; 4 are EXAFS fits of N-doped carbon powders) and on adatoms' sites and magnetism (5 of 6 right, but not Co's site).", "known_errors": "The search can miss a lower path or minimum. A second one, with other random starts and twice the effort, moved 5 of 58 random cases' barriers by over 0.1 eV: one down by 0.4 eV (53%), and four up by 8 to 14%. Another learned potential led DFT to a barrier over 0.1 eV lower in 2 of 27 (by 4 to 5%), and to such a deeper minimum in 1 of 28 (by 7% of its binding). Cells about twice as large moved 10 barriers by 0.05 eV on average (1.5% of their mean, but 45% of the smallest), and their binding energies by up to 7%, though the cases that depend most on the k-mesh weren't among them. In 4 cases VASP, on the same structures, differed by up to 0.02 eV in the barrier (at most 8%) and up to 0.13 eV in the binding energy (29% of that one).", "definitions": "A minimum counts if the guest has pulled none of the sheet's atoms from its place and lies within 3.4 Å of the defect's axis, or else only where no other was found. A landing is the lowest such one that an atom dropped from that side relaxed into, which can lie within the sheet, or at which the proposed paths stopped at over 1.8 Å from the middle on that side, if the way from there has the same top. A barrier is the path's top over that landing, so it leaves out the energy to get away again afterwards. The binding energy is the free atom's and the empty sheet's, less that of the deepest minimum that counts, which needn't lie on the path. A height is over the sheet's middle plane, as that lies about the atom. The solid metal is fcc Al.", "doubts": ["Some of these results are doubtful; see the notes after them."], "empty_sheet": {"cell": "Pt16S31", "unstrained_lattice_constant_A": 3.524, "faces_are_alike": false, "widest_straight_channel_radius_to_the_nuclei_A": 1.98, "cell_moment_muB": {"r²SCAN+rVV10": 0.0, "HSE06+rVV10": 0.0, "rev-vdW-DF2": 0.0, "RPBE": 0.0}, "highest_filled_and_lowest_empty_level_from_the_upper_vacuum_eV": {"r²SCAN+rVV10": [-6.29, -5.02], "HSE06+rVV10": [-6.51, -4.86]}, "about": "This is the lowest form that was found from starts near the plain cut. One whose atoms have hopped to other sites could be lower.", "largest_move_as_the_opening_relaxed_A": 0.09}, "free_atom_moment_muB": {"r²SCAN+rVV10": 1.0, "HSE06+rVV10": 1.0, "rev-vdW-DF2": 1.0, "RPBE": 1.0}, "outcome": "In r²SCAN+rVV10 the cell's moment is 1 μB at the upper landing and 3 at the top, so the barrier assumes that the spin changes freely on the way.", "energies": {"barrier_from_above_eV": {"r²SCAN+rVV10": 2.21, "HSE06+rVV10": 2.46, "rev-vdW-DF2": 2.23, "RPBE": 2.0}, "barrier_from_below_eV": {"r²SCAN+rVV10": 0.43, "HSE06+rVV10": 0.59, "rev-vdW-DF2": 0.73, "RPBE": 0.69}, "binding_energy_eV": {"r²SCAN+rVV10": 4.17, "HSE06+rVV10": 4.3, "rev-vdW-DF2": 3.66, "RPBE": 3.01}, "top_over_the_free_atom_eV": {"r²SCAN+rVV10": -1.96, "HSE06+rVV10": -1.85, "rev-vdW-DF2": -1.43, "RPBE": -1.01}, "deepest_minimum_over_the_solid_metal_eV": {"r²SCAN+rVV10": -0.43}, "top_over_the_solid_metal_eV": {"r²SCAN+rVV10": 1.77}, "deepest_minimum_over_an_adatom_on_the_perfect_sheet_eV": {"r²SCAN+rVV10": -2.33, "HSE06+rVV10": -2.63, "rev-vdW-DF2": -1.94, "RPBE": -1.73}, "top_over_an_adatom_on_the_perfect_sheet_eV": {"r²SCAN+rVV10": -0.12, "HSE06+rVV10": -0.18, "rev-vdW-DF2": 0.3, "RPBE": 0.27}}, "agreement": {"barrier_from_above": "The 4 functionals span 0.46 eV (21% of r²SCAN+rVV10's value), and agree on the sign.", "binding_energy": "The 4 functionals span 1.29 eV (31% of r²SCAN+rVV10's value), and agree on the sign.", "top_over_the_free_atom": "The 4 functionals span 0.95 eV (48% of r²SCAN+rVV10's value), and agree on the sign."}, "rates": {"about": "log₁₀ of the passages a second of an atom at the upper landing, by Arrhenius's law with an assumed, and not calculated, attempt frequency of 10¹³ per second. It leaves out getting away on the far side, and the atom's leaving by easier ways.", "at_100_C": {"r²SCAN+rVV10": -16.8, "HSE06+rVV10": -20.2, "rev-vdW-DF2": -17.1, "RPBE": -14.0, "spread_in_decades": 6.2}, "at_400_C": {"r²SCAN+rVV10": -3.5, "HSE06+rVV10": -5.4, "rev-vdW-DF2": -3.7, "RPBE": -2.0, "spread_in_decades": 3.4}}, "landing_from_above": {"height_A": 0.96, "nearest_neighbours_A": {"Pt": [2.3, 2.34, 2.35]}, "guest_hirshfeld_moment_muB": 0.03, "guest_bader_charge_e": 2.02, "largest_move_of_a_sheet_atom_A": 0.25, "cell_moment_muB": {"r²SCAN+rVV10": 1.0, "HSE06+rVV10": 1.0, "rev-vdW-DF2": 1.0, "RPBE": 1.0}, "highest_filled_and_lowest_empty_level_from_the_upper_vacuum_eV": {"r²SCAN+rVV10": [-5.75, -5.65], "HSE06+rVV10": [-6.04, -5.61]}}, "landing_from_below": {"height_A": -2.32, "nearest_neighbours_A": {"S": [2.31, 2.34, 2.34]}, "guest_hirshfeld_moment_muB": 0.0, "guest_bader_charge_e": 1.63, "largest_move_of_a_sheet_atom_A": 0.2, "cell_moment_muB": {"r²SCAN+rVV10": 1.0, "HSE06+rVV10": 1.0, "rev-vdW-DF2": 1.0, "RPBE": 1.0}, "highest_filled_and_lowest_empty_level_from_the_upper_vacuum_eV": {"r²SCAN+rVV10": [-5.63, -5.17], "HSE06+rVV10": [-6.09, -5.05]}}, "top_of_the_path": {"height_A": -1.0, "nearest_neighbours_A": {"S": [2.2, 2.2, 2.2], "Pt": [2.4, 2.4, 2.4]}, "guest_hirshfeld_moment_muB": 0.12, "guest_bader_charge_e": 2.31, "largest_move_of_a_sheet_atom_A": 0.33, "cell_moment_muB": {"r²SCAN+rVV10": 3.0, "HSE06+rVV10": 3.0, "rev-vdW-DF2": 3.0, "RPBE": 3.0}, "about_the_moments": "On the finer k-mesh r²SCAN+rVV10 gives the cell 2.56 μB, so these moments, and the splitting of any levels, come partly from the coarser one.", "highest_filled_and_lowest_empty_level_from_the_upper_vacuum_eV": {"r²SCAN+rVV10": [-5.46, -5.07], "HSE06+rVV10": [-5.6, -4.93]}, "energy_of_bending_the_sheet_alone_eV": 2.11}, "lower_minimum_with_an_atom_of_the_sheet_out_of_its_place": {"under_the_deepest_that_counts_eV": 0.84, "height_A": -1.33, "from_the_axis_A": 2.03, "nearest_neighbours_A": {"S": [2.27, 2.29, 2.29], "Pt": [2.32]}, "sheet_bonds_opened": ["Pt–S from 2.34 to 3.29 Å", "Pt–S from 2.40 to 3.92 Å", "Pt–S from 2.34 to 3.28 Å"]}, "path": {"about": "From above to below, in r²SCAN+rVV10, without the finer mesh. Energies count from the landing from above, and the images' include the smearing's entropy.", "steps": [{"minimum_eV": 0.0, "height_A": 0.96, "nearest_neighbours_A": {"Pt": [2.3, 2.34, 2.35]}}, {"hop": "climbed", "top_eV": 1.71, "images_height_A": [0.96, 0.28, 0.03, 0.7, 0.78, 0.02, -1.0, -2.32], "images_eV": [0.0, 1.0, 1.01, 0.19, 0.12, 0.93, 1.71, 1.17], "images_cell_moment_muB": [1.0, 1.0, 1.0, 1.0, 1.0, 1.0, 3.0, 1.0], "its_dips_relaxed": [{"minimum_eV": 0.0, "height_A": 0.96, "nearest_neighbours_A": {"Pt": [2.3, 2.34, 2.36]}}]}, {"minimum_eV": 1.17, "height_A": -2.32, "nearest_neighbours_A": {"S": [2.31, 2.34, 2.34]}}], "crosses_this_far_from_the_axis_A": 0.0}, "structures": {"about": "Cartesian positions in Å, from r²SCAN+rVV10, of the guest and of 24 of the sheet's atoms about its way.", "cell": [[14.094, 0.0, 0.0], [-7.047, 12.206, 0.0], [0.0, 0.0, 16.0]], "empty": ["Pt -1.71 0.99 -0.07", "S -1.75 -1.01 -1.29", "Pt -3.51 4.05 0.02", "S -1.72 3.00 1.23", "S -3.53 2.04 -1.23", "Pt 1.75 -5.07 0.02", "Pt 0.00 -1.98 -0.07", "S 1.73 -2.99 1.23", "S 0.00 -4.08 -1.23", "Pt 1.71 0.99 -0.07", "S 3.46 -0.01 1.23", "S 1.75 -1.01 -1.29", "Pt 0.00 4.06 -0.02", "S 1.72 3.00 1.23", "S 0.00 2.02 -1.29", "Pt 3.51 -2.03 -0.02", "Pt 5.26 1.01 0.03", "Pt 3.51 4.05 0.02", "S 3.53 2.04 -1.23", "Pt -5.26 1.01 0.02", "S -3.46 -0.01 1.23", "Pt -1.75 -5.07 0.02", "Pt -3.51 -2.03 -0.02", "S -1.73 -2.99 1.23"], "landing_from_above": ["Al -0.04 0.03 1.02", "Pt -1.86 1.07 0.06", "S -1.72 -1.01 -1.14", "Pt -3.55 4.09 -0.03", "S -1.82 3.09 1.26", "S -3.70 2.14 -1.40", "Pt 1.76 -5.10 -0.04", "Pt 0.03 -2.12 0.07", "S 1.80 -3.10 1.28", "S -0.01 -4.23 -1.36", "Pt 1.85 1.03 0.07", "S 3.59 0.00 1.27", "S 1.76 -1.02 -1.16", "Pt 0.00 4.07 0.04", "S 1.80 3.07 1.28", "S 0.01 1.99 -1.14", "Pt 3.55 -2.05 0.02", "Pt 5.30 1.03 -0.04", "Pt 3.53 4.08 -0.01", "S 3.66 2.13 -1.36", "Pt -5.31 1.03 -0.03", "S -3.59 0.03 1.26", "Pt -1.76 -5.09 -0.01", "Pt -3.53 -2.03 0.04", "S -1.76 -3.09 1.29"], "landing_from_below": ["Al 0.01 0.00 -2.41", "Pt -1.75 1.01 -0.13", "S -1.81 -1.03 -1.37", "Pt -3.51 4.06 0.04", "S -1.73 2.96 1.23", "S -3.60 2.08 -1.26", "Pt 1.75 -5.08 0.02", "Pt -0.02 -2.01 -0.14", "S 1.67 -2.99 1.20", "S 0.01 -4.25 -1.33", "Pt 1.73 1.02 -0.14", "S 3.42 0.05 1.20", "S 1.79 -1.03 -1.37", "Pt 0.00 4.10 0.04", "S 1.75 2.96 1.19", "S -0.01 2.09 -1.37", "Pt 3.53 -2.04 0.04", "Pt 5.27 1.02 0.02", "Pt 3.53 4.06 0.01", "S 3.68 2.12 -1.33", "Pt -5.27 1.01 0.04", "S -3.43 0.02 1.23", "Pt -1.75 -5.09 0.01", "Pt -3.54 -2.05 0.04", "S -1.69 -3.00 1.19"], "top_of_the_path": ["Al 0.00 0.00 -1.12", "Pt -1.89 1.09 -0.14", "S -1.88 -1.08 -1.51", "Pt -3.54 4.08 0.03", "S -1.77 2.97 1.22", "S -3.79 2.19 -1.39", "Pt 1.76 -5.10 0.03", "Pt 0.00 -2.19 -0.14", "S 1.69 -3.02 1.22", "S 0.00 -4.37 -1.39", "Pt 1.89 1.09 -0.14", "S 3.46 0.05 1.22", "S 1.88 -1.08 -1.51", "Pt 0.00 4.08 0.06", "S 1.77 2.97 1.22", "S 0.00 2.17 -1.51", "Pt 3.54 -2.04 0.06", "Pt 5.30 1.03 0.03", "Pt 3.54 4.08 0.03", "S 3.79 2.19 -1.39", "Pt -5.30 1.03 0.03", "S -3.46 0.05 1.22", "Pt -1.76 -5.10 0.03", "Pt -3.54 -2.04 0.06", "S -1.69 -3.02 1.22"]}, "notes_on_the_results": {"doubts": ["The finer k-mesh moved r²SCAN+rVV10's barrier from 1.72 to 2.21 eV, so it probably depends on the cell's size too."]}, "run_times": ["relaxation with r²SCAN+rVV10 in our DFT code (3 atoms): 8 s on 8 vCPUs (AMD EPYC).", "starting structures, relaxed by the learned potential PET-MAD-S 1.6 (47 atoms): 30 s on 4 vCPUs (AMD EPYC).", "r²SCAN+rVV10 relaxations in our DFT code, with searches for lower electronic states, 22 runs (47 to 48 atoms): 68 to 491 s each on 16 vCPUs (AMD EPYC, Intel Xeon).", "a search for resting places and paths, by the learned potential PET-MAD-S 1.6 (48 atoms): 403 s on 8 vCPUs (AMD EPYC).", "r²SCAN+rVV10 climbing elastic band in our DFT code, with a search for lower electronic states at its top (48 atoms): 1,307 s on 16 vCPUs (AMD EPYC).", "single points in our DFT code, with searches for lower electronic states, by r²SCAN+rVV10, rev-vdW-DF2, RPBE, 5 runs (1 to 48 atoms): 293 to 1,282 s each on 16 vCPUs (AMD EPYC, Intel Xeon).", "HSE06+rVV10 single point in our DFT code, started from r²SCAN+rVV10's, with searches for lower electronic states, 5 runs (1 to 48 atoms): 23 to 48 s each on one H200.", "single points in our DFT code, with searches for lower electronic states, by r²SCAN+rVV10 (47 atoms): 105 s on 16 vCPUs (AMD EPYC).", "r²SCAN+rVV10 relaxation of the solid metal in our DFT code (1 atoms): 15 s on 8 vCPUs (AMD EPYC)."]}